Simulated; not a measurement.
{"formula": "CaLaMo2O8", "space_group": "I-4", "property": "dielectric response", "method": {"name": "r²SCAN+U (U = 2.7 eV on Mo) finite displacements for the vibrations and the Born charges, by forces and Berry phases, and HSE06 perturbation theory for the electronic permittivity, at 0 K, in its magnetic order and averaged over that order's domains", "program": "dft", "known_error": "In our tests of this method on magnetic insulators in which HSE06 gave a value, most of them with a U, the electronic permittivity was typically 5% from the measured one (12 crystals, whose mean errors reached 10%), and the static one typically 7% (15, many measured at room temperature, whose mean errors reached 21%), but no tested crystal had a moment on a 4d or 5d metal."}, "notes": ["Perturbation theory here doesn't take r²SCAN with spin, so the electronic permittivity is HSE06's, on the same structure.", "The indices and the reflectance, at normal incidence, hold well below the gap and above the vibrations, and the polarisability is by Clausius and Mossotti's relation. A single permittivity is a mean over directions, and the single index and the reflectance follow from the mean electronic permittivity. The principal indices are listed lowest first, and the birefringence is their spread.", "Tensors have x along a and y in the plane of a and b, and a Born tensor is that of the atom at its site's listed position, with a row for each direction of the field. An element's sites are numbered in the structure's order.", "The listed frequencies are harmonic, at Γ and transverse, with each degenerate set given once. Stability away from Γ wasn't calculated.", "The static permittivity is for a cell that keeps its shape, so it leaves out any part from a piezoelectric strain.", "The remaining notes are on the crystal's structure and ground state.", "The gap in r²SCAN+U may be too narrow, but a U on Mo or W can also open a gap in a crystal that is really a metal.", "r²SCAN+U can choose the wrong magnetic order, or give one to a crystal that really has none.", "A U can give moments to a compound with one d electron that really has none, as it does the metal SrVO₃, and VO₂, whose ions really pair."], "caution": "Some of these results are doubtful; see the notes after them.", "values": {"static_permittivity": 15.1, "electronic_permittivity": 4.2, "ionic_permittivity": 10.9, "refractive_index": 2.05, "principal_refractive_indices": [2.035, 2.056, 2.056], "birefringence": 0.022, "reflectance_below_the_gap": 0.118, "electronic_polarisability_Å3_per_formula_unit": 20.2, "static_permittivity_tensor": [[15.2, 0, 0], [0, 15.2, 0], [0, 0, 14.8]], "electronic_permittivity_tensor": [[4.23, 0, 0], [0, 4.23, 0], [0, 0, 4.14]], "born_charges_e": [{"site": "Ca", "mean": 2.85, "tensor": [[2.87, 0.11, 0], [-0.11, 2.87, 0], [0, 0, 2.79]]}, {"site": "La", "mean": 4.69, "tensor": [[5.09, 0.24, 0], [-0.24, 5.09, 0], [0, 0, 3.88]]}, {"site": "Mo1", "mean": 4.89, "tensor": [[4.8, -0.5, 0], [0.5, 4.8, 0], [0, 0, 5.06]]}, {"site": "Mo2", "mean": 4.81, "tensor": [[4.73, 0.03, 0], [-0.03, 4.73, 0], [0, 0, 4.96]]}, {"site": "O1", "mean": -2.01, "tensor": [[-1.59, -0.71, 0.52], [-0.81, -2.35, 1.02], [0.52, 1.15, -2.07]]}, {"site": "O2", "mean": -2.3, "tensor": [[-2.2, -1.14, -0.45], [-1.1, -2.6, -0.5], [-0.51, -0.75, -2.1]]}], "infrared_active_frequencies_cm-1": [81, 126, 136, 137, 173, 188, 194, 201, 271, 313, 318, 376, 381, 405, 626, 665, 789, 805], "permittivity_that_each_adds": [0.19, 1.39, 0.11, 1.55, 0.08, 1.54, 2.11, 0.98, 0.19, 0.04, 0.83, 0.02, 0.01, 0.22, 0.32, 0.75, 0.39, 0.15], "other_optical_frequencies_cm-1": [208, 250, 312, 443, 787, 888], "highest_polar_longitudinal_frequency_cm-1": 884}, "structure": {"cell": {"a": 5.324, "c": 11.545}, "sites": [["Ca", "2a", 0, 0, 0], ["La", "2c", 0, 0.5, 0.25], ["Mo", "2b", 0, 0, 0.5], ["Mo", "2d", 0, 0.5, 0.75], ["O", "8g", 0.159, 0.2338, 0.4182], ["O", "8g", 0.1558, 0.7547, 0.8316]], "relaxed_in": "r²SCAN+U (U = 2.7 eV on Mo)", "starting_structure": "a calculated one from the Alexandria database"}, "ground_state": {"method": "r²SCAN+U", "program": "dft", "energy_above_hull_meV_per_atom": 30, "magnetic_order": "antiferromagnetic"}, "notes_on_the_results": {"notes": ["Of the 10.9 that the ions add to the mean permittivity, 2.11 comes from the vibration at 194 cm⁻¹ (kinetic energy 72% Ca and 16% Mo), 1.55 from that at 137 cm⁻¹ (60% O, 20% La and 16% Mo) and 1.54 from that at 188 cm⁻¹ (80% Ca and 18% O). The lowest vibration that adds 0.1 or more is at 81 cm⁻¹ (71% Mo, 16% O and 12% La), and adds 0.19. The polar vibrations' mean frequency, weighted by what each adds and taken over inverse squares, is 177 cm⁻¹.", "The lowest optical vibration's kinetic energy is 71% Mo, 16% O and 12% La, and the highest one's 100% O.", "Where the gap without exact exchange is narrow or closed, as it is here, HSE06's electronic permittivity can be far off.", "For comparison, the crystal was relaxed again and calculated wholly in PBEsol, with a U of 4.38 eV on Mo. Its volume there is 4.4% smaller, and its space group is C2. Its gap on the k-mesh is then 0.92 eV. That gives a mean electronic permittivity of 4.97 and a static one of 21.9, with the lowest vibration at 107 cm⁻¹. That relaxation, and any run in PBEsol with phonons or Berry phases, count in this record's times, but not in its values."]}, "run_times": {"this_property": ["r²SCAN+U finite-difference Γ-point phonons with their ground state (24 atoms, 80 k-points, spin-polarised): 26 min on 16 vCPUs (AMD EPYC).", "r²SCAN+U single point with Berry-phase polarisation, 73 runs (24 atoms, 168 k-points, spin-polarised): 47 s to 5.5 min each on 16 vCPUs, summing to 2.3 h.", "HSE06 single point (24 atoms, 30 k-points, spin-polarised): 10 min on 16 vCPUs (AMD EPYC).", "HSE06 DFPT permittivity and Born charges with their ground state (24 atoms, 30 k-points, further k-points of its own for the field's response, spin-polarised): 17 min on 32 vCPUs (Intel Xeon).", "PBEsol+U single point, 4 runs (24 atoms, spin-polarised): from 26 s (18 k-points, light settings) to 39 s (30 k-points) on 4 vCPUs (Intel Xeon), summing to 2.1 min.", "PBEsol+U single point, 2 runs (24 atoms, spin-polarised): 30 s (144 k-points) and 53 s (140 k-points) on 16 vCPUs.", "PBEsol+U search for the lowest filling of the orbitals, 2 runs (24 atoms, 12 k-points, spin-polarised, light settings): 52 s to 2.6 min each on 4 vCPUs (Intel Xeon).", "PBEsol+U relaxation, 2 runs (24 atoms, spin-polarised): 17 s (72 k-points, 2 steps) and 70 s (30 k-points, 21 steps) on 16 vCPUs.", "PBEsol+U single point with band energies, 3 runs (24 atoms, 140 k-points, spin-polarised): from 32 s to 74 s (both of those: bands at 30 k-points) on 16 vCPUs, summing to 2.6 min.", "PBEsol+U DFPT Γ-point phonons, permittivity and Born charges with their ground state (24 atoms, 90 k-points, further k-points of its own for the field's response, spin-polarised): 4.0 min on 16 vCPUs (AMD EPYC).", "Together these used 59 vCPU-hours."]}}